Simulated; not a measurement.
{"formula": "Mn3OF5", "space_group": "P-1", "property": "magnetic ground state among collinear orders", "method": {"name": "r²SCAN+U (U = 1.7 eV on Mn)", "program": "dft", "known_error": "On oxides and halides with a U in our tests, it told rightly whether a magnet has a net moment or is an antiferromagnet in 158 of 184, missed measured ordered moments by 0.3 μB on average, and gave an order to 10 of 11 that really have none. Its competing phases and elements may have used any of our builds. Put on one zero, their energies agreed within 0.13 meV per atom in nine of ten, but about one magnetic run in fifty ended in another state."}, "notes": ["The moments are spins alone, and a site's is that within a sphere whose radius is about 0.4 of its atom's shortest bond.", "A label such as Mn1 counts that element's sites, in the structure's order.", "The polarisation is averaged over about 0.1 eV."], "caution": "Some of these results are doubtful; see the notes after them.", "structure": {"cell": {"a": 5.747, "b": 5.795, "c": 7.594, "alpha": 72.64, "beta": 72.52, "gamma": 70.72}, "sites": [["Mn", "1a", 0, 0, 0], ["Mn", "1b", 0, 0, 0.5], ["Mn", "2i", 0.3242, 0.3201, 0.1747], ["Mn", "2i", 0.3721, 0.3014, 0.6598], ["O", "2i", 0.3267, 0.9855, 0.3428], ["F", "2i", 0.0616, 0.6168, 0.6627], ["F", "2i", 0.1076, 0.0905, 0.6972], ["F", "2i", 0.2459, 0.2236, 0.9588], ["F", "2i", 0.2995, 0.6807, 0.0053], ["F", "2i", 0.4289, 0.438, 0.3651]], "relaxed_in": "r²SCAN+U (U = 1.7 eV on Mn)", "starting_structure": "a calculated one from the Alexandria database"}, "values": {"magnetic_order": "ferromagnetic", "kind_of_order_is_decided_in_this_method": false, "net_moment_μB_per_formula_unit": 14.0, "magnetisation_T": 1.47, "site_moments_μB": {"Mn1": 4.21, "Mn2": 3.5, "Mn3": 3.97, "Mn4": 3.97, "O": -0.07, "F1": 0.06, "F2": 0.06, "F3": 0.07, "F4": 0.06, "F5": 0.07}, "spin_polarisation_at_fermi_level_percent": 100, "whole_band_gap_of_the_insulating_spin_eV": 5.31, "list_of_orders": [{"order": "parallel spins", "energy_meV_per_magnetic_atom": 0}, {"order": "spins opposed in none of the Mn2–Mn3 pairs at 3.13 Å, none of the Mn4–Mn4 pairs at 3.18 Å, all of the Mn1–Mn4 pairs at 3.28 Å, all of the Mn1–Mn3 pairs at 3.73 Å, all at 3.78 Å, all of the Mn1–Mn2 pairs at 3.80 Å and none of the Mn3–Mn4 pairs at 3.87 Å", "energy_meV_per_magnetic_atom": 0.4}, {"order": "spins opposed in none of the Mn2–Mn3 pairs at 3.13 Å, all of the Mn4–Mn4 pairs at 3.18 Å, all of the Mn1–Mn4 pairs at 3.28 Å, all of the Mn1–Mn3 pairs at 3.73 Å, none at 3.78 Å, all of the Mn1–Mn2 pairs at 3.80 Å and half of the Mn3–Mn4 pairs at 3.87 Å", "energy_meV_per_magnetic_atom": 6.0}, {"order": "spins opposed in all of the Mn2–Mn3 pairs at 3.13 Å, none of the Mn4–Mn4 pairs at 3.18 Å, none of the Mn1–Mn4 pairs at 3.28 Å, none of the Mn1–Mn3 pairs at 3.73 Å, none at 3.78 Å, all of the Mn1–Mn2 pairs at 3.80 Å and none of the Mn3–Mn4 pairs at 3.87 Å", "energy_meV_per_magnetic_atom": 36}]}, "ground_state": {"method": "r²SCAN+U", "program": "dft", "energy_above_hull_meV_per_atom": 39}, "notes_on_the_results": {"notes": ["By their coarse meshes of k-points, the list's energies can be several meV off.", "Another structure of this formula, one from the Materials Project in space group C2/m, lies 17 meV per atom below the crystal.", "The magnetic order is undecided, since the lowest states are too close to rank with confidence. One of them has a net moment of 9.0 μB per formula unit, and the values are for another.", "This is the lowest state found from 46 collinear starts. The list's distances and energies, per Mn, are from rougher runs with fewer k-points, on the structure relaxed from parallel spins. With the full k-points, and relaxed only where that promised a gain, the best other state lies 0.4 meV per Mn higher. The list leaves out further states, from +7.1 up.", "The electrons with a U may settle in several states, and this is the lowest that a search found in this cell.", "It is a half-metal, with its gap in the minority spin.", "The crystal comes out as a metal with its U, which suits insulators: a U favours moments, and an order of charges or orbitals that would open a gap can be missed."]}}